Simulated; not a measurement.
{"formula": "Ba2ZnPaO6", "space_group": "Fm-3m", "property": "magnetic ground state among collinear orders", "method": {"name": "r²SCAN", "program": "dft", "known_error": "On oxides and halides that come out as metals without a U in our tests, it told rightly whether a magnet has a net moment or is an antiferromagnet in 25 of 44, and gave moments to 32 of 38 that have no magnetic order. Its competing phases and elements may have used any of our builds. Put on one zero, their energies agreed within 0.13 meV per atom in nine of ten, but about one magnetic run in fifty ended in another state."}, "notes": ["The moments are spins alone, and a site's is that within a sphere whose radius is about 0.4 of its atom's shortest bond.", "The values with spin–orbit coupling rest on a further run, with no atom moved and the spins started along c. All the others leave it out.", "Few compounds of Pa have been made, so a missing competing phase is likelier than usual.", "Without a U, r²SCAN can turn an insulating oxide or halide with moments into a metal.", "r²SCAN can give a metal moments that are too large, or that the real one lacks, and can choose the wrong order."], "caution": "Some of these results are doubtful; see the notes after them.", "values": {"magnetic_order": "ferromagnetic", "kind_of_order_is_decided_in_this_method": false, "net_moment_μB_per_formula_unit": 0.98, "magnetisation_T": 0.076, "site_moments_μB": {"Zn": 0.1, "Pa": 0.08, "O": 0.13}, "spin_polarisation_at_fermi_level_percent": -46, "with_spin_orbit": {"net_spin_moment_μB_per_formula_unit": 0.52}, "without_it_on_the_same_k_points": {"net_spin_moment_μB_per_formula_unit": 0.99}, "list_of_orders": [{"order": "parallel spins", "energy_meV_per_magnetic_atom": 0}, {"order": "no moments", "energy_meV_per_magnetic_atom": 10.5}]}, "structure": {"cell": {"a": 8.431}, "sites": [["Ba", "8c", 0.25, 0.25, 0.25], ["Zn", "4a", 0, 0, 0], ["Pa", "4b", 0.5, 0.5, 0.5], ["O", "24e", 0.2465, 0, 0]], "relaxed_in": "r²SCAN", "starting_structure": "a calculated one from the Alexandria database"}, "ground_state": {"method": "r²SCAN", "program": "dft", "energy_above_hull_meV_per_atom": 52}, "notes_on_the_results": {"notes": ["By their coarse meshes of k-points, the list's energies can be several meV off.", "The polarisation is averaged over about 0.1 eV, and is negative since it favours the minority spin.", "The magnetic order is undecided, since a rougher run with opposed spins, which are slight within the atomic spheres, ended near or below parallel spins and wasn't followed up. The values are for the lowest of the other states. The pairs that O bridges at over 140° are Pa–O–Zn at 4.22 Å (180°).", "No state is clearly lower than this one, of those found from four collinear starts. The list's distances and energies, per Zn or Pa atom, are from rougher runs with fewer k-points, on the structure relaxed from parallel spins. With the full k-points, and relaxed only where that promised a gain, the best other state lies 7.2 meV per Zn or Pa atom higher. One rougher run, whose opposed spins are slight within the atomic spheres, ended 3.2 meV per Zn or Pa atom above parallel spins, and isn't counted among the other states. So parallel spins may lead by less or not at all.", "The majority spin has a gap of 3.44 eV, with the Fermi level within 0.05 eV of its lower edge.", "Spin–orbit coupling takes the ground state's density of states at the Fermi level from 0.28 to 0.37 per eV per atom."]}}